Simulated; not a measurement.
{"series": "Capture at the (+3/+2) level of Hf_Ga in β-Ga₂O₃, alone and with a neighbouring defect", "what_changes": "the neighbour", "about": "These values are gathered from the members' own records, and the series may have further members that aren't given here. A pair of members is compared in the methods that have both. The methods disagree on it if two put it in opposite orders, each by more than any stated margin, and it's otherwise too close to tell if one is within that margin. Signs are counted likewise. A percentage is null where the mean size is within the margin. Agreement between methods doesn't show that they're right.", "quantities": [{"quantity": "the level above the valence band, in eV", "methods_and_checks": ["DFT, in supercells of 120 to 224 sites, with the screened hybrid HSE06, r²SCAN with 1/ε∞ of exact exchange (DD-r²SCAN), the middle-range hybrid HISS and plain r²SCAN. Each has its own band edges and its own curves, along the line between the two charges' minima. A small v is a vacancy. HSE06's levels passed their lab check, missing 55 measured ones, mostly in Si, Ge and GaN, by 0.13 eV on average (10% of the gap), while HISS's and r²SCAN's failed it. HSE06's differences within a host missed by 0.14 eV, nearly their own mean size, its only three in oxides were about 0.4 eV too shallow, and no gate oxide or silicon nitride was checked."], "members": [{"member": "C_O–Hf_Ga", "note": "It lies on site 1 of O's 3 kinds (3 Ga at a mean 1.91 Å in the crystal) and site 2 of Ga's 2 kinds (6 O at a mean 2.00 Å in the crystal). Its own record has further notes.", "HSE06": 1.91, "DD-r²SCAN": 2.56, "HISS": 2.56, "r²SCAN": 0.97}, {"member": "Hf_Ga–S_O", "note": "It lies on site 1 of O's 3 kinds (3 Ga at a mean 1.91 Å in the crystal) and site 2 of Ga's 2 kinds (6 O at a mean 2.00 Å in the crystal). +2 is never the stable charge. Its own record has further notes.", "HSE06": 1.86, "DD-r²SCAN": 2.46, "HISS": 2.6, "r²SCAN": 0.73}], "agreement": {"margin": 0.03, "all methods": {"on_each_member's_sign": {"agree": 2, "disagree": 0}, "on_each_pair's_order": {"agree": 0, "disagree": 1}}, "DD-r²SCAN against HSE06": {"on_each_member's_sign": {"agree": 2, "disagree": 0}, "on_each_pair's_order": {"agree": 1, "disagree": 0}, "mean_difference": 0.625, "mean_absolute_difference_as_percent_of_the_mean_size": 33.2, "mean_absolute_difference_in_changes_between_members_as_percent_of_their_mean_size": 100.0}, "HISS against HSE06": {"on_each_member's_sign": {"agree": 2, "disagree": 0}, "on_each_pair's_order": {"agree": 0, "disagree": 1}, "mean_difference": 0.695, "mean_absolute_difference_as_percent_of_the_mean_size": 36.9, "mean_absolute_difference_in_changes_between_members_as_percent_of_their_mean_size": 180.0}, "r²SCAN against HSE06": {"on_each_member's_sign": {"agree": 2, "disagree": 0}, "on_each_pair's_order": {"agree": 1, "disagree": 0}, "mean_difference": -1.04, "mean_absolute_difference_as_percent_of_the_mean_size": 54.9, "mean_absolute_difference_in_changes_between_members_as_percent_of_their_mean_size": 380.0}}}, {"quantity": "the mean of the two charges' relaxation energies, in eV", "methods_and_checks": ["DFT, in supercells of 120 to 224 sites, with the screened hybrid HSE06, r²SCAN with 1/ε∞ of exact exchange (DD-r²SCAN), the middle-range hybrid HISS and plain r²SCAN. Each has its own band edges and its own curves, along the line between the two charges' minima. A small v is a vacancy. These missed their lab check: 20 in HSE06, mostly in GaN, were too large by 0.17 eV on average (53% of their mean), as an offset and not a factor, though changes within a host were good to 28%."], "members": [{"member": "C_O–Hf_Ga", "note": "It lies on site 1 of O's 3 kinds (3 Ga at a mean 1.91 Å in the crystal) and site 2 of Ga's 2 kinds (6 O at a mean 2.00 Å in the crystal). Its own record has further notes.", "HSE06": 1.43, "DD-r²SCAN": 1.52, "HISS": 1.57, "r²SCAN": 1.29}, {"member": "Hf_Ga–S_O", "note": "It lies on site 1 of O's 3 kinds (3 Ga at a mean 1.91 Å in the crystal) and site 2 of Ga's 2 kinds (6 O at a mean 2.00 Å in the crystal). +2 is never the stable charge. Its own record has further notes. HSE06's, HISS's and r²SCAN's rest on an extended curve. In r²SCAN the relaxation energy of Hf_Ga–S_O(+3) is from a calculated point that the curves leave out, where the carrier has partly spread.", "HSE06": 2.56, "DD-r²SCAN": 2.75, "HISS": 2.93}]}, {"quantity": "the classical barrier to capturing an electron, in eV, where the level is in the gap and the curves give one under 2.5", "methods_and_checks": ["DFT, in supercells of 120 to 224 sites, with the screened hybrid HSE06, r²SCAN with 1/ε∞ of exact exchange (DD-r²SCAN), the middle-range hybrid HISS and plain r²SCAN. Each has its own band edges and its own curves, along the line between the two charges' minima. A small v is a vacancy. These missed their lab check: half of 16 in HSE06 were 0.12 to 2.3 eV where the measured activation energy is under 0.09, so a high one doesn't show that the real capture is slow."], "members": [{"member": "C_O–Hf_Ga", "note": "It lies on site 1 of O's 3 kinds (3 Ga at a mean 1.91 Å in the crystal) and site 2 of Ga's 2 kinds (6 O at a mean 2.00 Å in the crystal). Its own record has further notes. DD-r²SCAN's, HISS's and r²SCAN's rest on an extended curve.", "r²SCAN": 0.08}, {"member": "Hf_Ga–S_O", "note": "It lies on site 1 of O's 3 kinds (3 Ga at a mean 1.91 Å in the crystal) and site 2 of Ga's 2 kinds (6 O at a mean 2.00 Å in the crystal). +2 is never the stable charge. Its own record has further notes. HSE06's, DD-r²SCAN's, HISS's and r²SCAN's rest on an extended curve.", "HSE06": 0.0, "HISS": 0.01, "r²SCAN": 0.0}]}, {"quantity": "the classical barrier to capturing a hole, in eV, where the level is in the gap and the curves give one under 2.5", "methods_and_checks": ["DFT, in supercells of 120 to 224 sites, with the screened hybrid HSE06, r²SCAN with 1/ε∞ of exact exchange (DD-r²SCAN), the middle-range hybrid HISS and plain r²SCAN. Each has its own band edges and its own curves, along the line between the two charges' minima. A small v is a vacancy. These missed their lab check: half of 16 in HSE06 were 0.12 to 2.3 eV where the measured activation energy is under 0.09, so a high one doesn't show that the real capture is slow."], "members": [{"member": "C_O–Hf_Ga", "note": "It lies on site 1 of O's 3 kinds (3 Ga at a mean 1.91 Å in the crystal) and site 2 of Ga's 2 kinds (6 O at a mean 2.00 Å in the crystal). Its own record has further notes.", "HSE06": 0.07, "r²SCAN": 0.01}, {"member": "Hf_Ga–S_O", "note": "It lies on site 1 of O's 3 kinds (3 Ga at a mean 1.91 Å in the crystal) and site 2 of Ga's 2 kinds (6 O at a mean 2.00 Å in the crystal). +2 is never the stable charge. Its own record has further notes.", "DD-r²SCAN": 0.05, "HISS": 0.06}]}]}